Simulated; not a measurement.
{"series": "The open step along [1-100] between (0001) terraces, on the (11-24) faces of hcp crystals", "what_changes": "the crystal", "about": "These values are gathered from the members' own records, and the series may have further members that aren't given here. A pair of members is compared in the methods that have both. The methods disagree on it if two put it in opposite orders, each by more than any stated margin, and it's otherwise too close to tell if one is within that margin. Signs are counted likewise. A percentage is null where the mean size is within the margin. Agreement between methods doesn't show that they're right.", "quantities": [{"quantity": "the step's energy, in meV/Å", "methods_and_checks": [{"for": ["Co"], "about": "Single points in VASP on PBEsol's structures, each stretched to the method's own bulk lattice, at 0 K and with no reconstruction. The slabs are about 18 Å thick, with 0.3 eV of smearing. The method missed our check against 13 measured step energies: r²SCAN+rVV10 was within 20% on Cu, Ag, Pt and Pb, but far off on TiN(111) and Nb(110). Its dipoles were 28% and 76% under two measured ones. For cobalt, r²SCAN+rVV10 may be unreliable. Unlike PBEsol, RPBE and the LDA, it puts the fcc crystal below the hcp one in our runs, and its energies of steps on fcc Co(100) are 53 to 71% above PBEsol's."}, {"for": ["Ti"], "about": "Single points in VASP on PBEsol's structures, each stretched to the method's own bulk lattice, at 0 K and with no reconstruction. The slabs are about 18 Å thick, with 0.3 eV of smearing. The method missed our check against 13 measured step energies: r²SCAN+rVV10 was within 20% on Cu, Ag, Pt and Pb, but far off on TiN(111) and Nb(110). Its dipoles were 28% and 76% under two measured ones."}], "members": [{"member": "Co", "r²SCAN+rVV10": 200.8, "PBEsol": 222.5, "RPBE": 174.3, "LDA": 240.7}, {"member": "Ti", "note": "In r²SCAN+rVV10, spin lowers the thinner slab by 142 meV for each period of step, so that method's values, which are without spin, aren't of its lowest state. The other methods weren't tried with spin.", "r²SCAN+rVV10": 134.3, "PBEsol": 133.9, "RPBE": 112.9, "LDA": 142.2}], "agreement": {"margin": 3.0, "all methods": {"on_each_member's_sign": {"agree": 2, "disagree": 0}, "on_each_pair's_order": {"agree": 1, "disagree": 0}}, "PBEsol against r²SCAN+rVV10": {"on_each_member's_sign": {"agree": 2, "disagree": 0}, "on_each_pair's_order": {"agree": 1, "disagree": 0}, "mean_difference": 10.6, "mean_absolute_difference_as_percent_of_the_mean_size": 6.6, "mean_absolute_difference_in_changes_between_members_as_percent_of_their_mean_size": 33.2}, "RPBE against r²SCAN+rVV10": {"on_each_member's_sign": {"agree": 2, "disagree": 0}, "on_each_pair's_order": {"agree": 1, "disagree": 0}, "mean_difference": -24.0, "mean_absolute_difference_as_percent_of_the_mean_size": 14.3, "mean_absolute_difference_in_changes_between_members_as_percent_of_their_mean_size": 7.7}, "LDA against r²SCAN+rVV10": {"on_each_member's_sign": {"agree": 2, "disagree": 0}, "on_each_pair's_order": {"agree": 1, "disagree": 0}, "mean_difference": 23.9, "mean_absolute_difference_as_percent_of_the_mean_size": 14.3, "mean_absolute_difference_in_changes_between_members_as_percent_of_their_mean_size": 48.1}}}, {"quantity": "the step's dipole, in debye for each period", "methods_and_checks": [{"for": ["Co"], "about": "Single points in VASP on PBEsol's structures, each stretched to the method's own bulk lattice, at 0 K and with no reconstruction. The slabs are about 18 Å thick, with 0.3 eV of smearing. The method missed our check against 13 measured step energies: r²SCAN+rVV10 was within 20% on Cu, Ag, Pt and Pb, but far off on TiN(111) and Nb(110). Its dipoles were 28% and 76% under two measured ones. For cobalt, r²SCAN+rVV10 may be unreliable. Unlike PBEsol, RPBE and the LDA, it puts the fcc crystal below the hcp one in our runs, and its energies of steps on fcc Co(100) are 53 to 71% above PBEsol's."}, {"for": ["Ti"], "about": "Single points in VASP on PBEsol's structures, each stretched to the method's own bulk lattice, at 0 K and with no reconstruction. The slabs are about 18 Å thick, with 0.3 eV of smearing. The method missed our check against 13 measured step energies: r²SCAN+rVV10 was within 20% on Cu, Ag, Pt and Pb, but far off on TiN(111) and Nb(110). Its dipoles were 28% and 76% under two measured ones."}], "members": [{"member": "Co", "r²SCAN+rVV10": 0.251, "PBEsol": 0.248, "RPBE": 0.234, "LDA": 0.242}, {"member": "Ti", "note": "In r²SCAN+rVV10, spin lowers the thinner slab by 142 meV for each period of step, so that method's values, which are without spin, aren't of its lowest state. The other methods weren't tried with spin.", "PBEsol": 0.587, "RPBE": 0.593, "LDA": 0.557}]}]}